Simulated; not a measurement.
{"material": "HfO2 with Gd on 6.25% of the cation sites, Ce on 3.12% of the cation sites and compensating vacancies on 1.56% of the O sites, stress-free", "series": ["Fluorite oxides with 2 Gd on cation sites, 1 Ce on cation sites and 1 anion vacancy, in a cell of 32 formula units, stress-free: the host changes", "HfO2 with 2 X on cation sites, 1 Ce on cation sites and 1 anion vacancy, in a cell of 32 formula units, stress-free: the element X changes", "HfO2 with 2 Gd on cation sites, 1 X on cation sites and 1 anion vacancy, in a cell of 32 formula units, stress-free: the element X changes", "HfO2 with 2n Gd on cation sites, n Ce on cation sites and n anion vacancies, in a cell of 32 formula units, stress-free: the number n changes"], "method": "Plane-wave PAW DFT in our DFT code, with static nuclei, in a neutral periodic cell of 32 formula units, Hf29Gd2CeO63. Structures were searched with the learned potential PET-MAD, which also proposed the steps, and relaxed on r²SCAN+rVV10's forces at the k-point (¼, ¼, ¼). Values in r²SCAN, PBEsol and LDA are each relaxed again in that functional, on its own lattice, and HSE06's are single points on the r²SCAN+rVV10 structures. Energies, gaps and charges are taken on four k-points that include Γ, after a search for lower electronic states, which also tries spin in the main method, and in the others if the gap is narrow. A gap is between the last filled and the first empty level there, a defect's included. The smooth cutoff is centred at 570 eV, or 510 eV in HSE06. The cell's edges are free and its angles held, but for the monoclinic phase's own. The polar phase's long axis is a, its polar and spacer layers alternate along b, and its polar axis is c. Space groups are those of the pure oxides. Each phase was tested for a plateau by relaxing its atoms further, towards 0.001 eV/Å, and then its cell if they moved, and any fall of over 0.5 meV per formula unit was kept. The cations are in one fixed quasi-random arrangement. The 4f shell of Gd is held in the core. Coordinations are Hoppe's effective ones, with their weighted bond lengths. PET-MAD tried each compensating vacancy or guest anion on each site in turn, separately in each stress-free phase. The search for the tetragonal phase leans against forms in which Hf and Zr lose their eighth bond, and of two searches for a sevenfold phase, one that keeps it whole is preferred to one that half collapses. Two cells' levels are lined up by the mean electrostatic potential at their O atoms. There is no vibrational, surface or interface energy.", "known_errors": ["The checks against measurements give mean differences, for r²SCAN+rVV10 unless another method is named. Our marks were set beforehand. A value's is in brackets, and changes between compositions or stresses have to be within 50% of their size, with 80% going the right way.", "The polar phase's lattice constants, against measured ones of HfO2 with Ce, Y or Zr and of ZrO2: 0.6% off on 16 values (mark 1%). This met our marks.", "The HSE06 gap, against a film of Hf0.5Zr0.5O2: 6% too high on 1 value (mark 10%). This met our marks.", "The tetragonal phase's energy over the monoclinic's at 0 K, against the heats of that change in hot HfO2 and ZrO2: 28% too high on 2 values (mark 30%); the change is 98% off. This missed our marks.", "Whether the dopants with which one lab found a high remanent polarisation (Y, La, Sr, Ba, Nd, Sm and Er) favour polar over monoclinic HfO2, at 6.25%, more than those with a low one (Al, Ga, In, Mg, Co and Ni): 42 of 42 pairs go the right way. This met our marks. The order within either group wasn't tested.", "Which way HfO2's phases move with more Y, Sr, Ba, Mg or Ce, against experiment: 5 of 6 go the right way. This met our marks. The wrong one is Mg's.", "Other dopants weren't checked, nor the effects of vacancies or strain.", "VASP's r²SCAN+rVV10 differs by 6% on 23 energies (of 36 meV per formula unit on average).", "In undoped crystals, on 33 energies (of 47 meV per formula unit on average), the differences from the RPA are 6% for r²SCAN+rVV10, 33% for r²SCAN, 13% for PBEsol, 35% for LDA and 50% for HSE06.", "A doped cell's stress-free phases are searched twice, the second time harder. So a lower form may remain.", "Another quasi-random arrangement of the dopants changed 84 energies between phases by 24% on average, and 28 meV per formula unit at most."], "doubts": ["Some of these results are doubtful; see the notes after them."], "energy_over_the_polar_phase_meV_per_formula_unit": {"monoclinic (P2₁/c)": {"r²SCAN+rVV10": -21.0, "r²SCAN": -36.5, "PBEsol": -35.7, "LDA": -24.3, "HSE06": -44.3, "methods_agree_on_the_sign": "yes"}, "antipolar orthorhombic (Pbca)": {"r²SCAN+rVV10": -10.5, "r²SCAN": -8.5, "PBEsol": -9.0, "LDA": -9.1, "HSE06": -8.3, "methods_agree_on_the_sign": "yes"}, "tetragonal (P4₂/nmc)": {"r²SCAN+rVV10": 32.5, "r²SCAN": 33.3, "PBEsol": 27.6, "LDA": 18.7, "HSE06": 29.2, "methods_agree_on_the_sign": "yes"}, "non-polar orthorhombic (Pbcn)": {"r²SCAN+rVV10": 91.7, "r²SCAN": 50.9, "PBEsol": 86.2, "HSE06": 31.2, "methods_agree_on_the_sign": "yes among these, but there is no value in LDA"}}, "lowest_of_these": {"r²SCAN+rVV10": "monoclinic", "r²SCAN": "monoclinic", "PBEsol": "monoclinic", "LDA": "monoclinic", "HSE06": "monoclinic"}, "r²SCAN+rVV10_over_the_polar_phase_in_two_other_quasi_random_arrangements_searched_once_meV_per_formula_unit": [{"monoclinic": -34.2, "antipolar": -17.3, "tetragonal": 3.6, "Pbcn": 91.0}, {"monoclinic": -18.8, "antipolar": -6.8, "tetragonal": 37.8, "Pbcn": 70.4}], "changes": {"from": "HfO2, stress-free", "the monoclinic (P2₁/c) phase's energy over the polar phase's, in meV per formula unit": {"r²SCAN+rVV10": 23.2, "r²SCAN": 25.2, "PBEsol": 25.1, "LDA": 25.3, "HSE06": 25.0, "methods_agree_on_the_sign": "yes"}, "the antipolar orthorhombic (Pbca) phase's energy over the polar phase's, in meV per formula unit": {"r²SCAN+rVV10": 9.3, "r²SCAN": 7.5, "PBEsol": 7.7, "LDA": 9.5, "HSE06": 5.1, "methods_agree_on_the_sign": "yes"}, "the tetragonal (P4₂/nmc) phase's energy over the polar phase's, in meV per formula unit": {"r²SCAN+rVV10": -48.8, "r²SCAN": -49.4, "PBEsol": -47.7, "LDA": -49.6, "HSE06": -48.0, "methods_agree_on_the_sign": "yes"}, "the non-polar orthorhombic (Pbcn) phase's energy over the polar phase's, in meV per formula unit": {"r²SCAN+rVV10": 25.8, "r²SCAN": 30.5, "PBEsol": 23.6, "HSE06": 35.3, "methods_agree_on_the_sign": "yes among these, but there is no value in LDA"}, "the polar phase's gap, in eV": {"r²SCAN+rVV10": -2.96, "r²SCAN": -2.99, "PBEsol": -2.6, "LDA": -2.56, "HSE06": -2.58, "methods_agree_on_the_sign": "yes"}, "the polar phase's last filled and first empty levels, in eV": {"HSE06": [0.02, -2.56]}}, "phases": {"polar orthorhombic (Pca2₁)": {"search": "PET-MAD relaxed 91 starts, of which 91 kept this phase, and r²SCAN+rVV10 refined 17.", "r²SCAN+rVV10": {"a_b_c_A": [5.257, 5.051, 5.09], "volume_per_cation_site_A3": 33.79, "by_element": {"Gd": {"coordination": 6.8, "bond_A": 2.308, "bader_charge_e": 2.21}, "Hf": {"coordination": 6.7, "bond_A": 2.13, "bader_charge_e": 2.73}, "Ce": {"coordination": 6.5, "bond_A": 2.27, "bader_charge_e": 2.37}, "O": {"coordination": 3.4, "bond_A": 2.138, "bader_charge_e": -1.36}}, "mean_anion_shifts_from_fluorite_A": {"tetragonal_along_a": 0.335, "polar_along_c": 0.264, "antipolar_along_c": 0.264}, "rms_shift_from_the_pure_phase_A": 0.13}, "r²SCAN": {"a_b_c_A": [5.273, 5.064, 5.105]}, "PBEsol": {"a_b_c_A": [5.252, 5.05, 5.087]}, "LDA": {"a_b_c_A": [5.204, 5.01, 5.043]}, "gap_eV": {"r²SCAN+rVV10": 2.02, "r²SCAN": 1.99, "PBEsol": 1.78, "LDA": 1.81, "HSE06": 3.56}, "lowest_sites_found": [{"what": "anion vacancy", "bonded_sites": ["Ce", "Hf", "Hf"], "nearest_dopant_A": 2.0}]}, "monoclinic (P2₁/c)": {"search": "PET-MAD relaxed 91 starts, of which 91 kept this phase, and r²SCAN+rVV10 refined 15.", "r²SCAN+rVV10": {"a_b_c_A": [5.278, 5.123, 5.212], "angles_deg": [90.0, 90.0, 98.7], "volume_per_cation_site_A3": 34.83, "by_element": {"Gd": {"coordination": 6.7, "bond_A": 2.291, "bader_charge_e": 2.2}, "Hf": {"coordination": 6.6, "bond_A": 2.126, "bader_charge_e": 2.72}, "Ce": {"coordination": 6.0, "bond_A": 2.248, "bader_charge_e": 2.38}, "O": {"coordination": 3.4, "bond_A": 2.136, "bader_charge_e": -1.36}}}, "r²SCAN": {"a_b_c_A": [5.314, 5.147, 5.212], "angles_deg": [90.0, 90.0, 98.9]}, "PBEsol": {"a_b_c_A": [5.29, 5.13, 5.203], "angles_deg": [90.0, 90.0, 99.1]}, "LDA": {"a_b_c_A": [5.231, 5.081, 5.168], "angles_deg": [90.0, 90.0, 99.0]}, "gap_eV": {"r²SCAN+rVV10": 2.08, "r²SCAN": 2.03, "PBEsol": 1.8, "LDA": 1.85, "HSE06": 3.59}, "last_filled_and_first_empty_levels'_shifts_from_the_polar_phase_eV": {"HSE06": [0.04, 0.07]}, "lowest_sites_found": [{"what": "anion vacancy", "bonded_sites": ["Ce", "Hf", "Hf"], "nearest_dopant_A": 2.1}]}, "antipolar orthorhombic (Pbca)": {"search": "PET-MAD relaxed 91 starts, of which 91 kept this phase, and r²SCAN+rVV10 refined 18.", "r²SCAN+rVV10": {"a_b_c_A": [5.245, 5.036, 5.102], "volume_per_cation_site_A3": 33.69, "by_element": {"Gd": {"coordination": 6.7, "bond_A": 2.304, "bader_charge_e": 2.21}, "Hf": {"coordination": 6.7, "bond_A": 2.131, "bader_charge_e": 2.73}, "Ce": {"coordination": 6.7, "bond_A": 2.279, "bader_charge_e": 2.4}, "O": {"coordination": 3.4, "bond_A": 2.139, "bader_charge_e": -1.36}}}, "r²SCAN": {"a_b_c_A": [5.255, 5.051, 5.117]}, "PBEsol": {"a_b_c_A": [5.241, 5.035, 5.099]}, "LDA": {"a_b_c_A": [5.199, 4.993, 5.055]}, "gap_eV": {"r²SCAN+rVV10": 2.35, "r²SCAN": 2.3, "PBEsol": 2.06, "LDA": 2.13, "HSE06": 3.9}, "last_filled_and_first_empty_levels'_shifts_from_the_polar_phase_eV": {"HSE06": [-0.09, 0.25]}, "lowest_sites_found": [{"what": "anion vacancy", "bonded_sites": ["Hf", "Hf", "Hf"], "nearest_dopant_A": 3.5}]}, "tetragonal (P4₂/nmc)": {"search": "PET-MAD relaxed 91 starts, of which 91 kept this phase, and r²SCAN+rVV10 refined 18.", "r²SCAN+rVV10": {"a_b_c_A": [5.168, 5.094, 5.102], "volume_per_cation_site_A3": 33.58, "by_element": {"Gd": {"coordination": 7.8, "bond_A": 2.35, "bader_charge_e": 2.22}, "Hf": {"coordination": 6.6, "bond_A": 2.133, "bader_charge_e": 2.73}, "Ce": {"coordination": 7.8, "bond_A": 2.321, "bader_charge_e": 2.42}, "O": {"coordination": 3.4, "bond_A": 2.149, "bader_charge_e": -1.37}}, "rms_shift_from_the_pure_phase_A": 0.21, "share_of_Hf_and_Zr_with_eight_bonds_of_those_that_vacancies_allow": 0.71}, "r²SCAN": {"a_b_c_A": [5.204, 5.115, 5.115]}, "PBEsol": {"a_b_c_A": [5.157, 5.088, 5.105]}, "LDA": {"a_b_c_A": [5.096, 5.045, 5.059]}, "gap_eV": {"r²SCAN+rVV10": 2.42, "r²SCAN": 2.34, "PBEsol": 2.15, "LDA": 2.2, "HSE06": 3.94}, "last_filled_and_first_empty_levels'_shifts_from_the_polar_phase_eV": {"HSE06": [-0.1, 0.27]}, "lowest_sites_found": [{"what": "anion vacancy", "bonded_sites": ["Hf", "Hf", "Hf", "Hf"], "nearest_dopant_A": 4.3}]}, "non-polar orthorhombic (Pbcn)": {"search": "PET-MAD relaxed 91 starts, of which 91 kept this phase, and r²SCAN+rVV10 refined 18.", "r²SCAN+rVV10": {"a_b_c_A": [5.639, 4.99, 5.212], "volume_per_cation_site_A3": 36.66, "by_element": {"Gd": {"coordination": 6.3, "bond_A": 2.313, "bader_charge_e": 2.23}, "Hf": {"coordination": 5.7, "bond_A": 2.076, "bader_charge_e": 2.73}, "Ce": {"coordination": 6.3, "bond_A": 2.268, "bader_charge_e": 2.44}, "O": {"coordination": 2.8, "bond_A": 2.087, "bader_charge_e": -1.36}}}, "r²SCAN": {"a_b_c_A": [5.717, 4.973, 5.249]}, "PBEsol": {"a_b_c_A": [5.666, 4.98, 5.217]}, "gap_eV": {"r²SCAN+rVV10": 2.37, "r²SCAN": 2.32, "PBEsol": 2.1, "HSE06": 4.02}, "last_filled_and_first_empty_levels'_shifts_from_the_polar_phase_eV": {"HSE06": [-0.27, 0.18]}, "lowest_sites_found": [{"what": "anion vacancy", "bonded_sites": ["Hf", "Hf", "Hf"], "nearest_dopant_A": 4.6}]}}, "r²SCAN+rVV10_structure_of_the_polar_phase": {"cell_A": [[10.514, 0.0, 0.0], [0.0, 10.102, 0.0], [0.0, 0.0, 10.18]], "fractional_positions": {"Gd": "0.0119 0.0048 0.0018; 0.5045 0.5012 0.5004", "Hf": "0.0146 0.0090 0.4989; 0.9806 0.2438 0.2519; 0.9813 0.2441 0.7496; 0.0163 0.5121 0.9978; 0.0108 0.5101 0.5052; 0.9836 0.7418 0.2512; 0.9817 0.7414 0.7484; 0.2352 0.0123 0.2530; 0.2320 0.0083 0.7454; 0.2609 0.2323 0.9822; 0.2643 0.2372 0.4984; 0.2345 0.5126 0.7491; 0.2687 0.7440 0.9988; 0.2632 0.7494 0.5059; 0.5188 0.0080 0.0011; 0.5173 0.0056 0.5033; 0.5034 0.2332 0.2532; 0.4860 0.2403 0.7527; 0.5172 0.5100 0.9946; 0.4865 0.7462 0.2501; 0.4850 0.7433 0.7501; 0.7396 0.0066 0.2506; 0.7345 0.0095 0.7509; 0.7675 0.2460 0.0014; 0.7683 0.2414 0.5012; 0.7307 0.5115 0.2489; 0.7328 0.5105 0.7491; 0.7673 0.7382 0.9965; 0.7630 0.7409 0.4997", "Ce": "0.2381 0.5042 0.2586", "O": "0.1455 0.1570 0.1296; 0.1171 0.1490 0.3747; 0.1313 0.1465 0.6218; 0.1235 0.1522 0.8657; 0.0679 0.4085 0.1779; 0.1720 0.4092 0.4474; 0.0665 0.4139 0.6893; 0.1893 0.4132 0.9401; 0.1294 0.6552 0.1225; 0.1109 0.6459 0.3798; 0.1308 0.6465 0.6256; 0.1179 0.6428 0.8728; 0.0715 0.9127 0.2012; 0.1872 0.9188 0.4362; 0.0664 0.9099 0.6778; 0.1919 0.9058 0.9193; 0.3871 0.1362 0.1231; 0.3739 0.1033 0.3751; 0.3839 0.1118 0.6224; 0.3684 0.1002 0.8715; 0.3902 0.3514 0.3688; 0.3257 0.3494 0.6640; 0.4273 0.3415 0.9283; 0.3892 0.6114 0.1228; 0.3597 0.6272 0.3743; 0.3736 0.6163 0.6321; 0.3681 0.6073 0.8756; 0.3228 0.8530 0.1720; 0.4350 0.8436 0.4302; 0.3220 0.8486 0.6768; 0.4394 0.8400 0.9300; 0.6409 0.1415 0.1260; 0.6196 0.1395 0.3791; 0.6350 0.1466 0.6274; 0.6135 0.1455 0.8788; 0.5569 0.4066 0.1700; 0.6755 0.3929 0.4123; 0.5719 0.4056 0.6927; 0.6842 0.4122 0.9313; 0.6335 0.6439 0.1227; 0.6197 0.6496 0.3699; 0.6332 0.6480 0.6275; 0.6189 0.6467 0.8737; 0.5682 0.9151 0.1818; 0.6848 0.9102 0.4303; 0.5669 0.9128 0.6819; 0.6849 0.9124 0.9320; 0.8799 0.1154 0.1336; 0.8678 0.1060 0.3779; 0.8845 0.1057 0.6254; 0.8592 0.1161 0.8707; 0.8172 0.3473 0.1779; 0.9305 0.3422 0.4291; 0.8199 0.3454 0.6737; 0.9370 0.3400 0.9316; 0.8833 0.6066 0.1242; 0.8632 0.6040 0.3748; 0.8800 0.6079 0.6253; 0.8674 0.5977 0.8739; 0.8215 0.8440 0.1731; 0.9321 0.8398 0.4310; 0.8159 0.8427 0.6786; 0.9286 0.8266 0.9216"}}, "notes_on_the_results": {"doubts": ["Of the Hf and Zr that could have eight bonds in the tetragonal cell, fewer keep them in r²SCAN (43%) than in r²SCAN+rVV10 (71%). So that cell has distorted there, and part of the difference between the functionals is one of structure.", "In LDA, the Pbcn phase relaxed to a structure nearer to the polar phase. It ended 0.14 Å rms from the pure polar phase, with 0 atoms over 0.7 Å from its sites, and 9% of the way to another variant of it."]}, "run_times": ["one phase's search with PET-MAD, and its r²SCAN+rVV10 relaxations in our DFT code, 20 runs (95 atoms): 922 to 16,275 s each on 8 vCPUs (AMD EPYC, Intel Xeon).", "tighter r²SCAN+rVV10 relaxations of the phases in our DFT code, 15 runs (95 atoms): 77 to 625 s each on 8 vCPUs (AMD EPYC, Intel Xeon).", "r²SCAN+rVV10 single points in our DFT code, with a search for lower electronic states and Bader charges (95 atoms): 3,931 s on 8 vCPUs (Intel Xeon).", "the phases, bands and saddle relaxed again in r²SCAN, in our DFT code, with steps from PET-MAD (95 atoms): 3,046 s on 8 vCPUs (Intel Xeon).", "tighter r²SCAN relaxations of the phases in our DFT code (95 atoms): 722 s on 8 vCPUs (Intel Xeon).", "r²SCAN single points in our DFT code, with a search for lower electronic states (95 atoms): 1,503 s on 8 vCPUs (Intel Xeon).", "the phases, bands and saddle relaxed again in PBEsol, in our DFT code, with steps from PET-MAD (95 atoms): 2,450 s on 8 vCPUs (Intel Xeon).", "tighter PBEsol relaxations of the phases in our DFT code (95 atoms): 451 s on 8 vCPUs (Intel Xeon).", "PBEsol single points in our DFT code, with a search for lower electronic states (95 atoms): 1,623 s on 8 vCPUs (Intel Xeon).", "the phases, bands and saddle relaxed again in LDA, in our DFT code, with steps from PET-MAD (95 atoms): 3,609 s on 8 vCPUs (Intel Xeon).", "tighter LDA relaxations of the phases in our DFT code (95 atoms): 177 s on 8 vCPUs (AMD EPYC).", "LDA single points in our DFT code, with a search for lower electronic states (95 atoms): 654 s on 8 vCPUs (Intel Xeon).", "HSE06 single points in our DFT code, with a search for lower electronic states (95 atoms): 4,648 s on 16 vCPUs (AMD EPYC).", "r²SCAN+rVV10 single points in our DFT code, with a search for lower electronic states, 3 runs (95 atoms): 200 to 546 s each on 16 vCPUs (AMD EPYC, Intel Xeon).", "HSE06 single points in our DFT code, with a search for lower electronic states (95 atoms): 131 s on one H100."]}